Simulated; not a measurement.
{"formula": "SrCaCuGeSi2", "space_group": "Fmmm", "property": "surface energy and work function", "of": {"face": "(0 1 0)", "termination": "half a plane of SrCa, with CuGeSi2 at 2.24 Å beneath it as cut"}, "method": {"name": "r²SCAN on a slab", "program": "dft", "known_error": "In our r²SCAN tests, work functions were 0.2 eV too low on average and up to 0.7 (37 faces of 16 crystals), and five elements' mean surface energies within 21% of measurement; compounds' are untested."}, "notes": ["The surface stress is rough: in our test on one face of a metal, it went from 0.8 to 1.9 N/m with the mesh and the thickness.", "The cut leaves half of one plane on each side, and a face that ends in a whole plane can have very different values.", "The slab is bare and stoichiometric. A learned potential (PET-OMat) chose its cut and starting positions, from which r²SCAN relaxed it. A reconstruction may have been missed, and no other thickness was tried."], "caution": "Some of these results are doubtful; see the notes after them.", "structure": {"cell": {"a": 8.208, "b": 9.044, "c": 14.129}, "sites": [["Sr", "8h", 0, 0.245, 0], ["Ca", "8f", 0.25, 0.25, 0.25], ["Cu", "8i", 0, 0, 0.3366], ["Ge", "8i", 0, 0, 0.1706], ["Si", "16n", 0.2443, 0, 0.416]], "relaxed_in": "r²SCAN", "starting_structure": "a calculated one from the Open Quantum Materials Database", "slab": {"atoms": 36, "thickness_A": 13.6, "surface_cell": {"a": 8.17, "b": 8.17, "gamma": 119.7}}}, "values": {"surface_energy_J_per_m2": 1.18, "work_function_eV": 2.06, "tensile_surface_stress_averaged_over_directions_N_per_m": -0.3, "outer_atoms_move_out_from_slab_middle_A": {"Sr": -0.19, "Ca": -0.53}}, "ground_state": {"method": "r²SCAN", "program": "dft", "energy_above_hull_meV_per_atom": 14, "magnetic_order": "none"}, "notes_on_the_results": {"notes": ["Those differ slightly, which adds to the error of any difference between the runs, and can by itself fail a check.", "The cut breaks 13.8 Sr–Si (3.28 Å), 6.9 Ca–Cu (3.29 Å), 6.9 Ca–Ge (3.25 Å), 6.9 Ca–Si (3.26 Å) and 6.9 Sr–Cu (3.26 Å) bonds per nm², for the two new faces together.", "Another cut of this face gives 1.17 J/m², as the mean of its two sides."]}, "run_times": {"this_property": ["The learned potential PET-OMat, first guess at the structure, which DFT may not use (12 atoms): 13 s on 4 vCPUs (AMD EPYC).", "The learned potential PET-OMat, screening and relaxations of candidate slabs, 3 runs (at most 112 atoms): from 26 s (1 face) to 2.4 min (13 faces) on 16 vCPUs (Intel Xeon), summing to 3.4 min.", "r²SCAN relaxation in a fixed cell, 6 runs (cell with vacuum): from 33 s (24 atoms, 36 k-points, 5 steps) to 3.3 min (48 atoms, 20 k-points, 7 steps) on 16 vCPUs, summing to 7.3 min.", "r²SCAN single point, 9 runs: from 19 s (12 atoms, 735 k-points) to 71 s (48 atoms, 42 k-points, cell with vacuum) on 16 vCPUs, summing to 6.0 min.", "r²SCAN single point (36 atoms, 49 k-points, cell with vacuum): 2.5 min on 16 vCPUs (Intel Xeon).", "Together these used 5.1 vCPU-hours.", "These runs were for 6 cuts of its faces together."]}}